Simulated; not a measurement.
{"material": "Er₂Pt on β-Ga₂O₃(100)", "family": "contacts to zinc oxide and gallium oxide", "design": {"semiconductor": "beta-Ga2O3", "face": "(100)", "contact": "Er2Pt"}, "name": "Er₂Pt on β-Ga₂O₃(100)", "semiconductor": "beta-Ga2O3", "semiconductor_face": "(100)", "contact": "Er2Pt", "contact_structure": "relaxed from COD 1524412", "contact_space_group": "Pnma", "spin": "none, so any magnetic order is left out", "terminating_element": null, "segregated_element": null, "method": "Periodic cells of alternating semiconductor and contact, each with two interfaces and its own orientation of the contact, which takes the strain. The learned potential PET-MAD chose each cell's endings and arrangement. The DFT code then relaxed all but the semiconductor's middle in r²SCAN (PAW, 480 eV). That build's own runs of the bulk crystals set its energies and levels against tables of the crystals' lattices, energies of formation and HSE06 band edges. A barrier joins r²SCAN's Fermi level to the bulk's HSE06 band edges through the electrostatic potential in that middle. It and the interface energy are means of the cell's two interfaces. The interface energy is against the bulk semiconductor and the strained contact, whose strain energy is the learned potential's, at the chemical potentials given, which are in the middle of any range that is left free, and against the pure element for any added atoms. That with no reservoir has each cell at the potentials that favour it least, of those that the two crystals allow. A relaxation has settled once its forces are under 0.12 eV/Å and the next step promises under 0.03 eV, or once they are under 0.35 eV/Å and two steps have gained under 0.03 eV.", "check_against_measurements": {"summary": "This method failed its comparison with measurements on such contacts. Against published electron barriers of 28 contacts on ZnO and β-Ga₂O₃, it was 0.57 eV off (root mean square), and 0.28 eV too low on average. The difference between two contacts was 0.75 eV off, which is worse than the 0.25 eV of predicting none, as it makes barriers vary with the metal far more than measured ones do. Compounds and interface energies are unchecked. That comparison came before the search was made to favour stoichiometric faces, and a rerun of most of its cases was still worse than predicting none. The calculated gaps of ZnO and β-Ga₂O₃ are only 2.50 and 4.19 eV, against a measured 3.35 (as quoted in Allen's thesis, University of Canterbury, 2008) and 4.88 (as quoted by Mock et al., Physical Review B 96, 245205, 2017), so hole barriers are probably too low. So these values are this method's, and aren't known to be a real contact's.", "properties": {}}, "notes": ["the 4f electrons of Er are held in the core, as for a trivalent atom", "every interface is clean and at 0 K; the search lets the outer 3 to 4 Å of each crystal mix, which for a reactive metal can take up most or all of the contact, as that may be only 11 Å thick", "the search is short and can miss the lowest arrangement, and the barriers have no image lowering or band bending", "the k-mesh is shifted to leave out the zone's centre, so states at a band's very edge aren't sampled; a negative barrier means that the Fermi level lies in the band, and its size is rough", "the learned potential was given Y in place of Er", "in choosing the cells, any more or less O than a stoichiometric face has was priced at whichever end of the semiconductor's range of chemical potentials favours it least"], "caution": "Some of these results are doubtful; see the notes after them.", "electron_barrier_eV": 0.06, "hole_barrier_eV": 4.12, "hse06_band_gap_eV": 4.19, "interface_energy_J_per_m2": -3.56, "interface_energy_with_no_reservoir_J_per_m2": -2.11, "values_are": "means over the cells", "cells_without_a_result": 0, "barrier_standard_error_eV": 0.35, "barrier_standard_error_is": "from the difference between a cell's two interfaces", "chemical_potentials_against_the_elements_eV": {"Ga": -2.61, "O": -1.74, "Er": -0.79, "Pt": -1.59}, "cells": [{"contact_face": "(110)", "contact_strains_percent": [0.6, -4.4], "area_angstrom2": 70.6, "formula": "Er31Ga72O113Pt14", "electron_barrier_eV": 0.04, "hole_barrier_eV": 4.15, "interface_energy_J_per_m2": -3.37, "rough_electron_barriers_at_the_semiconductors_upper_and_lower_faces_from_the_field_in_its_middle_eV": [0.09, -0.02], "k_mesh": [4, 4, 1], "largest_force_eV_per_angstrom": 0.109, "relaxation_settled": true, "thickest_mixed_layer_angstrom": 3.6, "contact_atoms": 45, "contact_atoms_over_3.6_angstrom_from_the_semiconductors": 16, "structure_from_the_learned_potential": {"lattice_angstrom": [[6.077, 5.808, 0.0], [-6.077, 5.808, 0.0], [3.629, -2.594, 43.632]], "species": ["Er", "Er", "Er", "Pt", "Er", "Pt", "Ga", "Ga", "Ga", "Er", "Er", "O", "Er", "O", "Er", "O", "Er", "O", "O", "O", "O", "O", "Ga", "Er", "O", "O", "O", "O", "O", "O", "O", "Ga", "Ga", "Ga", "Ga", "O", "Ga", "Ga", "Ga", "Ga", "O", "O", "O", "O", "O", "O", "O", "O", "Ga", "Ga", "Ga", "Ga", "Ga", "Ga", "O", "Ga", "Ga", "O", "O", "O", "O", "O", "O", "O", "O", "O", "O", "O", "O", "O", "O", "O", "Ga", "Ga", "Ga", "Ga", "Ga", "Ga", "Ga", "Ga", "O", "O", "O", "O", "O", "O", "O", "O", "Ga", "Ga", "Ga", "Ga", "Ga", "Ga", "Ga", "Ga", "O", "O", "O", "O", "O", "O", "O", "O", "O", "O", "O", "O", "O", "O", "O", "O", "Ga", "Ga", "Ga", "Ga", "Ga", "Ga", "Ga", "Ga", "O", "O", "O", "O", "O", "O", "O", "O", "Ga", "Ga", "Ga", "Ga", "Ga", "Ga", "Ga", "Ga", "O", "O", "O", "O", "O", "O", "O", "O", "O", "O", "O", "O", "O", "O", "O", "O", "Ga", "Ga", "Ga", "Ga", "Ga", "Ga", "Ga", "Ga", "O", "O", "O", "O", "O", "O", "O", "O", "Ga", "Ga", "Ga", "Ga", "Ga", "Ga", "O", "O", "Ga", "O", "Ga", "O", "O", "O", "O", "O", "O", "O", "O", "Ga", "O", "Ga", "Er", "Er", "O", "Er", "O", "O", "O", "Er", "Ga", "Er", "Er", "O", "Pt", "Pt", "Ga", "Pt", "Pt", "Er", "Er", "Er", "Pt", "Pt", "Er", "Er", "Er", "Er", "Pt", "Pt", "Er", "Er", "Er", "Er", "Pt", "Pt", "Er", "Er", "Er", "Er", "Pt", "Pt"], "cartesian_positions_angstrom": [[-1.227, 1.967, -18.245], [-2.606, 5.442, -16.631], [-0.688, 8.82, -17.102], [-3.481, 8.337, -16.138], [3.076, 5.324, -16.514], [2.312, 8.162, -16.571], [0.397, 6.409, -16.092], [0.313, 3.826, -16.269], [-5.641, 5.875, -16.6], [-1.415, 7.535, -13.956], [-1.596, 1.663, -14.297], [3.481, 5.527, -14.104], [1.477, 9.738, -14.126], [-3.024, 5.689, -14.105], [1.531, 1.438, -13.492], [-0.099, 6.042, -13.178], [1.565, 4.755, -13.399], [-0.036, 0.009, -13.451], [-0.016, 2.993, -13.016], [-0.188, 8.978, -12.942], [3.088, 3.035, -12.895], [-2.968, 2.872, -13.121], [4.685, 4.642, -12.915], [-1.584, 4.561, -12.926], [1.533, 1.534, -11.134], [1.58, 9.991, -11.112], [1.49, 4.24, -11.053], [1.545, 7.34, -11.043], [4.492, 4.405, -11.063], [-1.523, 1.617, -11.04], [-1.524, 7.412, -11.041], [0.079, 8.605, -10.942], [-3.024, 8.706, -10.891], [2.994, 8.591, -10.851], [0.003, 2.838, -10.837], [-1.53, 4.24, -10.817], [-4.556, 5.735, -10.081], [1.517, 5.797, -10.003], [4.555, 5.919, -9.951], [-1.527, 5.905, -9.91], [0.035, 0.046, -9.031], [0.0, 8.724, -9.011], [3.035, 2.925, -8.987], [3.022, 5.848, -8.987], [-3.091, 5.894, -9.006], [0.02, 5.882, -8.979], [0.022, 2.864, -8.938], [3.026, 8.68, -8.932], [-1.51, 8.736, -7.909], [-1.52, 2.927, -7.879], [1.501, 8.72, -7.881], [1.538, 2.914, -7.866], [0.01, 11.548, -7.04], [3.04, 5.749, -7.023], [-1.524, 4.547, -7.051], [-3.049, 5.747, -7.033], [0.004, 5.742, -7.02], [4.562, 4.538, -7.054], [-4.558, 4.528, -7.029], [1.529, 4.532, -7.027], [-1.516, 7.163, -6.934], [4.579, 7.147, -6.924], [1.505, 7.146, -6.906], [-4.556, 7.145, -6.903], [-3.031, 5.956, -5.08], [-0.003, 0.15, -5.081], [-0.008, 5.957, -5.077], [3.044, 5.958, -5.073], [-3.038, 8.578, -4.931], [0.0, 2.77, -4.931], [0.0, 8.578, -4.931], [3.038, 8.578, -4.931], [-1.519, 7.369, -4.864], [1.519, 1.561, -4.864], [1.519, 7.369, -4.864], [-1.519, 1.561, -4.864], [-3.038, 4.38, -4.054], [0.0, 10.188, -4.054], [0.0, 4.38, -4.054], [3.038, 4.38, -4.054], [-1.519, 4.423, -3.02], [-4.557, 4.423, -3.02], [1.519, 4.423, -3.02], [4.557, 4.423, -3.02], [-1.519, 7.234, -2.931], [-4.557, 7.234, -2.931], [1.519, 7.234, -2.931], [4.557, 7.234, -2.931], [0.0, 7.276, -1.897], [-3.038, 7.276, -1.897], [3.038, 7.276, -1.897], [0.0, 1.469, -1.897], [-1.519, 4.288, -1.087], [1.519, 10.096, -1.087], [1.519, 4.288, -1.087], [-1.519, 10.096, -1.087], [0.0, 3.079, -1.02], [-3.038, 3.079, -1.02], [3.038, 3.079, -1.02], [0.0, 8.886, -1.02], [0.0, 5.69, -0.913], [-3.038, 5.69, -0.913], [3.038, 5.69, -0.913], [0.0, 11.498, -0.913], [-1.519, 4.504, 0.913], [-4.557, 4.504, 0.913], [1.519, 4.504, 0.913], [4.557, 4.504, 0.913], [-1.519, 7.116, 1.02], [-4.557, 7.116, 1.02], [1.519, 7.116, 1.02], [4.557, 7.116, 1.02], [0.0, 5.907, 1.087], [-3.038, 5.907, 1.087], [3.038, 5.907, 1.087], [0.0, 0.099, 1.087], [-1.519, 2.918, 1.897], [1.519, 8.726, 1.897], [1.519, 2.918, 1.897], [-1.519, 8.726, 1.897], [0.0, 2.961, 2.931], [-3.038, 2.961, 2.931], [3.038, 2.961, 2.931], [0.0, 8.769, 2.931], [0.0, 5.772, 3.02], [-3.038, 5.772, 3.02], [3.038, 5.772, 3.02], [0.0, 11.58, 3.02], [1.519, 5.814, 4.054], [-1.519, 5.814, 4.054], [4.557, 5.814, 4.054], [-4.557, 5.814, 4.054], [0.0, 2.826, 4.864], [3.038, 8.634, 4.864], [-3.038, 8.634, 4.864], [0.0, 8.634, 4.864], [1.519, 1.616, 4.931], [-1.519, 1.616, 4.931], [-1.519, 7.424, 4.931], [1.519, 7.424, 4.931], [1.52, 4.238, 5.068], [-1.521, 4.241, 5.079], [-1.523, 10.042, 5.066], [1.521, 10.046, 5.075], [-3.035, 3.06, 6.907], [0.018, 8.851, 6.901], [0.012, 3.045, 6.908], [3.042, 3.038, 6.935], [3.05, 5.648, 7.048], [0.029, 11.486, 7.011], [-3.036, 5.668, 7.07], [-0.012, 5.668, 7.037], [1.511, 4.456, 7.008], [-1.522, 4.456, 7.039], [4.587, 4.456, 7.008], [-4.552, 4.455, 7.04], [3.045, 7.282, 7.853], [0.051, 1.474, 7.879], [-0.013, 7.284, 7.886], [-3.026, 7.28, 7.934], [-1.498, 1.507, 8.916], [1.528, 7.325, 8.931], [1.481, 4.312, 8.95], [-4.55, 7.28, 9.035], [-1.468, 10.099, 8.943], [-1.552, 4.306, 9.021], [-1.5, 7.284, 9.005], [1.502, 10.139, 9.035], [-0.016, 4.435, 9.982], [3.043, 4.301, 9.854], [-3.057, 4.396, 10.028], [-0.009, 10.189, 10.037], [-1.423, 1.558, 10.789], [1.528, 7.132, 10.826], [0.042, 2.868, 11.03], [-0.002, 5.984, 10.98], [-4.466, 7.371, 10.976], [3.034, 5.895, 10.886], [-1.532, 7.266, 10.976], [-0.249, 0.03, 11.132], [-2.952, 8.67, 11.002], [3.0, 8.576, 11.023], [-3.046, 5.92, 11.094], [0.069, 8.622, 11.145], [-1.563, 1.587, 12.872], [1.533, 1.503, 12.861], [-1.472, 7.346, 13.028], [3.105, 8.642, 12.993], [1.643, 7.229, 12.992], [0.104, 8.426, 13.082], [4.029, 5.316, 12.807], [0.216, 3.139, 13.363], [-1.691, 4.193, 13.205], [-3.068, 5.836, 13.503], [1.691, 9.686, 13.714], [-0.867, 9.762, 13.974], [2.209, 4.375, 13.82], [1.446, 6.142, 15.004], [0.388, 1.511, 16.04], [-2.575, 8.772, 15.055], [0.806, 9.725, 15.791], [-0.138, 7.697, 15.599], [4.44, 5.56, 16.191], [-3.522, 6.353, 16.637], [-2.242, 4.228, 16.605], [0.267, 3.932, 16.624], [3.071, 7.708, 17.042], [-0.437, 0.241, 18.606], [-0.808, 6.809, 17.467], [2.375, 5.022, 18.132], [-3.29, 5.048, 19.156], [-1.159, 9.22, 19.223], [-0.697, 3.687, 19.233], [2.495, 1.919, 19.41], [1.98, 8.25, 19.488], [-5.116, 5.33, 21.486], [0.927, 5.451, 20.785], [-1.228, 1.567, 21.206], [-0.765, 7.62, 21.522], [3.604, 4.84, 21.407], [-2.053, 4.494, 22.002], [0.873, 3.036, 22.633], [0.384, 9.35, 23.729], [-3.27, 6.822, 22.903], [-3.667, 1.781, 23.073], [-0.669, 0.339, 24.332], [-0.199, 5.615, 24.818], [-2.11, 8.596, 24.7], [-1.494, 3.085, 24.489], [2.518, 5.036, 24.069]]}, "structure_relaxed_in_r2scan": {"lattice_angstrom": [[6.077, 5.808, 0.0], [-6.077, 5.808, 0.0], [3.456, -2.627, 43.023]], "species": ["Er", "Er", "Er", "Pt", "Er", "Pt", "Ga", "Ga", "Ga", "Er", "Er", "O", "Er", "O", "Er", "O", "Er", "O", "O", "O", "O", "O", "Ga", "Er", "O", "O", "O", "O", "O", "O", "O", "Ga", "Ga", "Ga", "Ga", "O", "Ga", "Ga", "Ga", "Ga", "O", "O", "O", "O", "O", "O", "O", "O", "Ga", "Ga", "Ga", "Ga", "Ga", "Ga", "O", "Ga", "Ga", "O", "O", "O", "O", "O", "O", "O", "O", "O", "O", "O", "O", "O", "O", "O", "Ga", "Ga", "Ga", "Ga", "Ga", "Ga", "Ga", "Ga", "O", "O", "O", "O", "O", "O", "O", "O", "Ga", "Ga", "Ga", "Ga", "Ga", "Ga", "Ga", "Ga", "O", "O", "O", "O", "O", "O", "O", "O", "O", "O", "O", "O", "O", "O", "O", "O", "Ga", "Ga", "Ga", "Ga", "Ga", "Ga", "Ga", "Ga", "O", "O", "O", "O", "O", "O", "O", "O", "Ga", "Ga", "Ga", "Ga", "Ga", "Ga", "Ga", "Ga", "O", "O", "O", "O", "O", "O", "O", "O", "O", "O", "O", "O", "O", "O", "O", "O", "Ga", "Ga", "Ga", "Ga", "Ga", "Ga", "Ga", "Ga", "O", "O", "O", "O", "O", "O", "O", "O", "Ga", "Ga", "Ga", "Ga", "Ga", "Ga", "O", "O", "Ga", "O", "Ga", "O", "O", "O", "O", "O", "O", "O", "O", "Ga", "O", "Ga", "Er", "Er", "O", "Er", "O", "O", "O", "Er", "Ga", "Er", "Er", "O", "Pt", "Pt", "Ga", "Pt", "Pt", "Er", "Er", "Er", "Pt", "Pt", "Er", "Er", "Er", "Er", "Pt", "Pt", "Er", "Er", "Er", "Er", "Pt", "Pt", "Er", "Er", "Er", "Er", "Pt", "Pt"], "cartesian_positions_angstrom": [[-1.143, 2.085, -17.935], [-2.674, 5.538, -16.462], [-0.864, 8.647, -16.835], [-3.654, 8.376, -16.078], [3.064, 5.359, -16.374], [2.352, 8.194, -16.328], [0.418, 6.452, -15.749], [0.206, 3.932, -15.955], [-5.827, 5.637, -16.446], [-1.347, 7.467, -13.688], [-1.603, 1.598, -14.147], [3.464, 5.53, -13.932], [1.474, 9.73, -14.024], [-3.046, 5.678, -13.996], [1.564, 1.464, -13.551], [-0.128, 5.975, -12.807], [1.561, 4.761, -13.287], [-0.008, 0.042, -13.31], [0.028, 2.933, -12.878], [-0.15, 8.976, -12.802], [3.078, 2.995, -12.83], [-2.994, 2.846, -12.956], [4.726, 4.631, -12.867], [-1.526, 4.459, -13.115], [1.555, 1.533, -11.067], [1.55, 9.998, -10.997], [1.515, 4.238, -10.983], [1.554, 7.372, -10.924], [4.462, 4.414, -11.007], [-1.521, 1.613, -10.972], [-1.519, 7.474, -10.95], [0.1, 8.624, -10.858], [-3.041, 8.707, -10.856], [3.013, 8.639, -10.905], [0.006, 2.825, -10.87], [-1.56, 4.244, -10.92], [-4.549, 5.765, -10.042], [1.509, 5.804, -9.97], [4.548, 5.92, -9.922], [-1.519, 5.869, -9.995], [0.027, 0.046, -8.975], [-0.001, 8.737, -8.924], [3.036, 2.926, -8.921], [3.022, 5.842, -8.93], [-3.048, 5.875, -8.98], [-0.012, 5.849, -8.959], [0.016, 2.888, -8.929], [3.044, 8.7, -8.913], [-1.517, 8.737, -7.873], [-1.515, 2.929, -7.882], [1.528, 8.729, -7.876], [1.522, 2.921, -7.863], [0.009, 11.546, -7.032], [3.035, 5.734, -7.014], [-1.518, 4.528, -6.979], [-3.039, 5.737, -7.043], [-0.003, 5.739, -7.024], [4.563, 4.529, -6.973], [-4.554, 4.525, -6.976], [1.512, 4.522, -6.964], [-1.521, 7.153, -6.881], [4.568, 7.15, -6.881], [1.51, 7.149, -6.871], [-4.553, 7.149, -6.872], [-3.036, 5.965, -5.045], [0.001, 0.158, -5.041], [-0.002, 5.967, -5.039], [3.039, 5.967, -5.04], [-3.038, 8.578, -4.931], [0.0, 2.77, -4.931], [0.0, 8.578, -4.931], [3.038, 8.578, -4.931], [-1.519, 7.369, -4.864], [1.519, 1.561, -4.864], [1.519, 7.369, -4.864], [-1.519, 1.561, -4.864], [-3.038, 4.38, -4.054], [0.0, 10.188, -4.054], [0.0, 4.38, -4.054], [3.038, 4.38, -4.054], [-1.519, 4.423, -3.02], [-4.557, 4.423, -3.02], [1.519, 4.423, -3.02], [4.557, 4.423, -3.02], [-1.519, 7.234, -2.931], [-4.557, 7.234, -2.931], [1.519, 7.234, -2.931], [4.557, 7.234, -2.931], [0.0, 7.276, -1.897], [-3.038, 7.276, -1.897], [3.038, 7.276, -1.897], [0.0, 1.469, -1.897], [-1.519, 4.288, -1.087], [1.519, 10.096, -1.087], [1.519, 4.288, -1.087], [-1.519, 10.096, -1.087], [0.0, 3.079, -1.02], [-3.038, 3.079, -1.02], [3.038, 3.079, -1.02], [0.0, 8.886, -1.02], [0.0, 5.69, -0.913], [-3.038, 5.69, -0.913], [3.038, 5.69, -0.913], [0.0, 11.498, -0.913], [-1.519, 4.504, 0.913], [-4.557, 4.504, 0.913], [1.519, 4.504, 0.913], [4.557, 4.504, 0.913], [-1.519, 7.116, 1.02], [-4.557, 7.116, 1.02], [1.519, 7.116, 1.02], [4.557, 7.116, 1.02], [0.0, 5.907, 1.087], [-3.038, 5.907, 1.087], [3.038, 5.907, 1.087], [0.0, 0.099, 1.087], [-1.519, 2.918, 1.897], [1.519, 8.726, 1.897], [1.519, 2.918, 1.897], [-1.519, 8.726, 1.897], [0.0, 2.961, 2.931], [-3.038, 2.961, 2.931], [3.038, 2.961, 2.931], [0.0, 8.769, 2.931], [0.0, 5.772, 3.02], [-3.038, 5.772, 3.02], [3.038, 5.772, 3.02], [0.0, 11.58, 3.02], [1.519, 5.814, 4.054], [-1.519, 5.814, 4.054], [4.557, 5.814, 4.054], [-4.557, 5.814, 4.054], [0.0, 2.826, 4.864], [3.038, 8.634, 4.864], [-3.038, 8.634, 4.864], [0.0, 8.634, 4.864], [1.519, 1.616, 4.931], [-1.519, 1.616, 4.931], [-1.519, 7.424, 4.931], [1.519, 7.424, 4.931], [1.527, 4.229, 5.039], [-1.512, 4.231, 5.044], [-1.512, 10.035, 5.04], [1.526, 10.038, 5.042], [-3.029, 3.048, 6.869], [0.017, 8.844, 6.877], [0.01, 3.042, 6.874], [3.048, 3.036, 6.884], [3.062, 5.663, 6.968], [0.022, 11.478, 6.973], [-3.029, 5.671, 6.994], [0.008, 5.667, 6.989], [1.531, 4.457, 7.021], [-1.513, 4.461, 7.04], [4.583, 4.449, 7.025], [-4.543, 4.456, 7.042], [3.062, 7.27, 7.851], [0.042, 1.462, 7.879], [0.01, 7.27, 7.9], [-3.022, 7.27, 7.917], [-1.498, 1.507, 8.904], [1.559, 7.29, 8.916], [1.531, 4.343, 8.94], [-4.545, 7.271, 8.964], [-1.464, 10.129, 8.944], [-1.526, 4.314, 8.981], [-1.498, 7.272, 8.954], [1.536, 10.13, 8.984], [0.014, 4.408, 9.973], [3.068, 4.27, 9.92], [-3.033, 4.353, 10.022], [0.025, 10.211, 10.015], [-1.404, 1.538, 10.817], [1.572, 7.115, 10.847], [0.06, 2.87, 11.008], [0.033, 5.987, 10.892], [-4.511, 7.281, 10.97], [3.102, 5.845, 10.962], [-1.538, 7.211, 10.956], [-0.054, 0.152, 10.978], [-2.968, 8.56, 10.917], [3.02, 8.554, 11.001], [-3.044, 5.883, 11.055], [0.081, 8.631, 11.052], [-1.528, 1.615, 12.815], [1.562, 1.517, 12.858], [-1.433, 7.29, 12.925], [3.123, 8.673, 13.038], [1.628, 7.241, 12.929], [0.079, 8.464, 12.958], [3.882, 5.432, 13.048], [0.228, 3.125, 13.374], [-1.669, 4.217, 13.16], [-3.057, 5.852, 13.504], [1.656, 9.751, 13.574], [-0.923, 9.761, 13.818], [2.125, 4.4, 13.846], [1.294, 6.223, 14.982], [-0.12, 1.546, 16.059], [-2.568, 8.773, 15.035], [0.676, 9.736, 15.597], [-0.283, 7.74, 15.537], [4.349, 5.311, 16.363], [-3.821, 6.53, 16.458], [-2.564, 4.392, 16.643], [0.015, 4.093, 16.367], [3.149, 7.74, 16.603], [-0.141, -0.041, 18.561], [-0.965, 6.828, 17.409], [2.218, 4.997, 17.981], [-3.325, 5.089, 19.078], [-1.397, 9.212, 18.911], [-0.721, 3.42, 18.865], [2.447, 1.92, 19.555], [2.011, 8.307, 19.095], [-5.054, 5.257, 21.558], [0.776, 5.302, 20.513], [-1.042, 1.438, 20.966], [-0.585, 7.786, 21.269], [3.547, 4.927, 21.124], [-1.866, 4.642, 21.491], [0.833, 3.016, 22.405], [0.287, 9.311, 23.692], [-3.025, 6.922, 22.516], [-3.557, 2.045, 22.871], [-0.842, 0.458, 24.114], [-0.326, 5.838, 24.258], [-2.296, 8.774, 24.395], [-1.46, 3.281, 24.166], [2.338, 5.198, 23.59]]}}, {"contact_face": "(110)", "contact_strains_percent": [0.6, -4.4], "area_angstrom2": 70.6, "formula": "Er31Ga66O106Pt14", "electron_barrier_eV": 0.09, "hole_barrier_eV": 4.09, "interface_energy_J_per_m2": -3.76, "rough_electron_barriers_at_the_semiconductors_upper_and_lower_faces_from_the_field_in_its_middle_eV": [0.79, -0.6], "k_mesh": [4, 4, 1], "largest_force_eV_per_angstrom": 0.06, "relaxation_settled": true, "thickest_mixed_layer_angstrom": 4.6, "contact_atoms": 45, "contact_atoms_over_3.6_angstrom_from_the_semiconductors": 15, "structure_from_the_learned_potential": {"lattice_angstrom": [[6.077, 5.808, 0.0], [-6.077, 5.808, 0.0], [-0.059, 3.933, 42.204]], "species": ["Pt", "Pt", "Er", "Ga", "Pt", "Pt", "Er", "Ga", "Er", "Er", "O", "O", "Er", "O", "O", "Er", "O", "Er", "O", "O", "Er", "O", "O", "Ga", "Ga", "Ga", "Ga", "Ga", "O", "O", "O", "O", "O", "O", "O", "O", "Ga", "Ga", "Ga", "Ga", "O", "Ga", "O", "Ga", "Ga", "Ga", "O", "O", "O", "O", "O", "O", "O", "O", "O", "O", "O", "O", "O", "O", "Ga", "Ga", "Ga", "Ga", "Ga", "Ga", "Ga", "Ga", "O", "O", "O", "O", "O", "O", "O", "O", "Ga", "Ga", "Ga", "Ga", "Ga", "Ga", "Ga", "Ga", "O", "O", "O", "O", "O", "O", "O", "O", "O", "O", "O", "O", "O", "O", "O", "O", "Ga", "Ga", "Ga", "Ga", "Ga", "Ga", "Ga", "Ga", "O", "O", "O", "O", "O", "O", "O", "O", "Ga", "Ga", "Ga", "Ga", "Ga", "Ga", "Ga", "Ga", "O", "O", "O", "O", "O", "O", "O", "O", "O", "O", "O", "O", "O", "O", "O", "Ga", "Ga", "O", "Ga", "Ga", "Ga", "Ga", "Ga", "Ga", "O", "O", "O", "O", "O", "O", "O", "O", "Ga", "Ga", "Ga", "Ga", "Ga", "O", "O", "Ga", "O", "O", "Ga", "Ga", "O", "O", "O", "O", "Er", "O", "O", "O", "Er", "O", "Er", "O", "O", "Ga", "O", "Ga", "Er", "O", "Er", "O", "Pt", "Er", "Pt", "Er", "Ga", "Pt", "Er", "Pt", "Er", "Er", "Er", "Pt", "Pt", "Er", "Er", "Er", "Er", "Pt", "Pt", "Er", "Er", "Er", "Er", "Pt", "Pt", "Er", "Er", "Er", "Er"], "cartesian_positions_angstrom": [[0.33, 5.632, -16.574], [-2.533, 6.676, -16.202], [-4.635, 4.816, -15.75], [-0.27, 7.905, -15.452], [4.076, 3.884, -14.978], [2.377, 8.281, -14.325], [2.138, 1.889, -13.935], [2.14, 5.419, -14.865], [-1.215, 4.364, -14.221], [4.799, 6.694, -13.954], [-5.309, 5.779, -13.811], [0.105, 2.688, -13.646], [0.157, 9.711, -12.821], [-3.76, 7.595, -11.743], [-1.45, 4.248, -11.914], [2.921, 8.414, -11.469], [-1.365, 1.284, -11.544], [0.234, 2.893, -11.31], [-4.402, 4.462, -11.136], [-1.337, 10.143, -11.216], [-2.571, 5.884, -11.003], [1.9, 4.25, -11.003], [1.237, 7.178, -11.026], [-2.66, 8.894, -10.758], [-0.409, 7.529, -10.228], [4.633, 5.833, -10.166], [1.576, 5.675, -9.938], [-4.702, 4.834, -9.322], [-3.187, 5.895, -9.016], [0.01, 2.905, -9.063], [-0.043, 5.96, -9.093], [-3.065, 2.967, -9.052], [3.157, 5.961, -9.056], [-0.039, 0.134, -9.017], [3.133, 2.969, -8.872], [0.1, 8.813, -8.858], [-1.506, 2.964, -8.002], [1.508, 2.889, -7.954], [-1.465, 8.8, -7.744], [1.657, 8.584, -7.782], [-4.577, 4.555, -7.266], [-2.996, 5.811, -7.098], [1.522, 4.55, -7.174], [-0.026, 5.712, -7.104], [3.06, 5.735, -7.059], [-0.052, 0.075, -7.034], [-1.532, 4.533, -7.062], [4.538, 7.222, -6.935], [4.589, 4.592, -6.931], [-4.572, 7.162, -6.921], [-1.488, 7.166, -6.907], [1.543, 7.064, -6.878], [-3.058, 5.94, -5.126], [0.021, 0.155, -5.086], [-0.002, 5.943, -5.111], [3.049, 5.956, -5.087], [-3.038, 8.578, -4.931], [0.0, 2.77, -4.931], [0.0, 8.578, -4.931], [3.038, 8.578, -4.931], [-1.519, 7.369, -4.864], [1.519, 1.561, -4.864], [1.519, 7.369, -4.864], [-1.519, 1.561, -4.864], [-3.038, 4.38, -4.054], [0.0, 10.188, -4.054], [0.0, 4.38, -4.054], [3.038, 4.38, -4.054], [-1.519, 4.423, -3.02], [-4.557, 4.423, -3.02], [1.519, 4.423, -3.02], [4.557, 4.423, -3.02], [-1.519, 7.234, -2.931], [-4.557, 7.234, -2.931], [1.519, 7.234, -2.931], [4.557, 7.234, -2.931], [0.0, 7.276, -1.897], [-3.038, 7.276, -1.897], [3.038, 7.276, -1.897], [0.0, 1.469, -1.897], [-1.519, 4.288, -1.087], [1.519, 10.096, -1.087], [1.519, 4.288, -1.087], [-1.519, 10.096, -1.087], [0.0, 3.079, -1.02], [-3.038, 3.079, -1.02], [3.038, 3.079, -1.02], [0.0, 8.886, -1.02], [0.0, 5.69, -0.913], [-3.038, 5.69, -0.913], [3.038, 5.69, -0.913], [0.0, 11.498, -0.913], [-1.519, 4.504, 0.913], [-4.557, 4.504, 0.913], [1.519, 4.504, 0.913], [4.557, 4.504, 0.913], [-1.519, 7.116, 1.02], [-4.557, 7.116, 1.02], [1.519, 7.116, 1.02], [4.557, 7.116, 1.02], [0.0, 5.907, 1.087], [-3.038, 5.907, 1.087], [3.038, 5.907, 1.087], [0.0, 0.099, 1.087], [-1.519, 2.918, 1.897], [1.519, 8.726, 1.897], [1.519, 2.918, 1.897], [-1.519, 8.726, 1.897], [0.0, 2.961, 2.931], [-3.038, 2.961, 2.931], [3.038, 2.961, 2.931], [0.0, 8.769, 2.931], [0.0, 5.772, 3.02], [-3.038, 5.772, 3.02], [3.038, 5.772, 3.02], [0.0, 11.58, 3.02], [1.519, 5.814, 4.054], [-1.519, 5.814, 4.054], [4.557, 5.814, 4.054], [-4.557, 5.814, 4.054], [0.0, 2.826, 4.864], [3.038, 8.634, 4.864], [-3.038, 8.634, 4.864], [0.0, 8.634, 4.864], [1.519, 1.616, 4.931], [-1.519, 1.616, 4.931], [-1.519, 7.424, 4.931], [1.519, 7.424, 4.931], [1.527, 4.243, 5.074], [-1.522, 4.237, 5.074], [-1.519, 10.051, 5.076], [1.517, 10.041, 5.059], [-0.016, 3.05, 6.912], [3.019, 3.064, 6.918], [0.021, 8.851, 6.92], [-3.02, 3.038, 6.922], [-3.029, 5.68, 6.996], [-0.001, 5.687, 7.011], [0.012, 11.494, 7.039], [-4.539, 4.468, 6.987], [4.558, 4.482, 7.001], [3.017, 5.677, 7.113], [1.491, 4.467, 7.025], [-1.514, 4.467, 7.038], [-3.067, 7.283, 7.87], [-0.03, 1.492, 7.91], [0.03, 7.276, 7.922], [3.032, 7.31, 7.97], [-1.496, 10.164, 8.924], [-4.467, 4.31, 8.91], [-1.54, 7.261, 8.922], [1.491, 1.503, 8.98], [1.408, 4.356, 9.006], [-1.495, 4.327, 9.022], [-1.508, 1.503, 9.048], [1.52, 7.251, 9.072], [0.079, 10.206, 9.818], [3.002, 4.494, 9.827], [-3.014, 4.36, 10.0], [-0.04, 4.37, 10.113], [-1.601, 7.324, 10.816], [-3.012, 8.742, 10.888], [-0.048, 8.652, 10.906], [1.567, 1.645, 10.905], [-3.115, 5.97, 10.992], [3.183, 5.854, 11.081], [4.504, 7.305, 11.016], [1.497, 7.376, 11.059], [0.095, 11.537, 11.131], [2.991, 8.652, 11.096], [-0.022, 2.795, 11.187], [-0.149, 5.934, 11.123], [-1.389, 9.977, 12.357], [-1.668, 7.702, 12.829], [1.619, 1.589, 12.982], [1.469, 7.04, 12.968], [-4.165, 5.194, 12.987], [4.709, 7.084, 12.994], [-0.438, 6.045, 13.409], [-2.16, 4.702, 13.584], [0.262, 9.795, 13.662], [-0.011, 2.478, 13.522], [3.284, 4.305, 13.969], [-2.968, 8.204, 14.289], [3.034, 6.503, 14.243], [-4.3, 5.223, 15.415], [-2.247, 4.408, 15.666], [2.713, 8.261, 15.724], [0.824, 3.661, 15.522], [0.473, 9.217, 15.664], [-1.589, 7.196, 16.25], [-4.729, 6.809, 16.744], [2.876, 4.426, 16.768], [4.976, 5.319, 17.899], [0.09, 4.615, 18.125], [0.476, 7.333, 18.234], [-2.844, 1.761, 17.716], [-2.175, 8.195, 18.808], [0.972, 9.753, 19.38], [-2.647, 5.264, 18.879], [1.271, 3.36, 20.347], [3.111, 5.374, 20.254], [-6.135, 6.798, 20.272], [0.16, 6.769, 21.151], [-1.724, 3.721, 21.086], [-1.325, 9.234, 21.603], [2.751, 7.334, 22.415], [-3.232, 6.857, 21.692], [-4.835, 3.83, 22.816], [1.477, 4.182, 23.055], [4.719, 5.681, 23.556], [-5.152, 7.413, 23.748], [-1.132, 5.507, 23.548], [1.497, 6.925, 25.034], [-1.558, 2.957, 24.568], [-1.767, 8.257, 24.342], [-3.63, 5.645, 25.242]]}, "structure_relaxed_in_r2scan": {"lattice_angstrom": [[6.077, 5.808, 0.0], [-6.077, 5.808, 0.0], [-0.409, 3.899, 41.787]], "species": ["Pt", "Pt", "Er", "Ga", "Pt", "Pt", "Er", "Ga", "Er", "Er", "O", "O", "Er", "O", "O", "Er", "O", "Er", "O", "O", "Er", "O", "O", "Ga", "Ga", "Ga", "Ga", "Ga", "O", "O", "O", "O", "O", "O", "O", "O", "Ga", "Ga", "Ga", "Ga", "O", "Ga", "O", "Ga", "Ga", "Ga", "O", "O", "O", "O", "O", "O", "O", "O", "O", "O", "O", "O", "O", "O", "Ga", "Ga", "Ga", "Ga", "Ga", "Ga", "Ga", "Ga", "O", "O", "O", "O", "O", "O", "O", "O", "Ga", "Ga", "Ga", "Ga", "Ga", "Ga", "Ga", "Ga", "O", "O", "O", "O", "O", "O", "O", "O", "O", "O", "O", "O", "O", "O", "O", "O", "Ga", "Ga", "Ga", "Ga", "Ga", "Ga", "Ga", "Ga", "O", "O", "O", "O", "O", "O", "O", "O", "Ga", "Ga", "Ga", "Ga", "Ga", "Ga", "Ga", "Ga", "O", "O", "O", "O", "O", "O", "O", "O", "O", "O", "O", "O", "O", "O", "O", "Ga", "Ga", "O", "Ga", "Ga", "Ga", "Ga", "Ga", "Ga", "O", "O", "O", "O", "O", "O", "O", "O", "Ga", "Ga", "Ga", "Ga", "Ga", "O", "O", "Ga", "O", "O", "Ga", "Ga", "O", "O", "O", "O", "Er", "O", "O", "O", "Er", "O", "Er", "O", "O", "Ga", "O", "Ga", "Er", "O", "Er", "O", "Pt", "Er", "Pt", "Er", "Ga", "Pt", "Er", "Pt", "Er", "Er", "Er", "Pt", "Pt", "Er", "Er", "Er", "Er", "Pt", "Pt", "Er", "Er", "Er", "Er", "Pt", "Pt", "Er", "Er", "Er", "Er"], "cartesian_positions_angstrom": [[0.435, 5.854, -16.415], [-2.425, 6.663, -15.996], [-4.525, 4.888, -15.58], [-0.34, 7.875, -14.92], [4.16, 4.027, -14.993], [2.25, 8.248, -14.258], [2.174, 2.05, -13.881], [2.234, 5.569, -14.649], [-1.158, 4.516, -14.171], [4.956, 6.93, -14.469], [-5.283, 5.985, -13.794], [0.115, 2.809, -13.603], [0.028, 10.034, -12.797], [-3.811, 7.678, -11.693], [-1.518, 4.271, -11.898], [2.868, 8.415, -11.634], [-1.413, 1.393, -11.327], [0.136, 2.938, -11.337], [-4.435, 4.477, -11.143], [-1.373, 10.137, -11.081], [-2.693, 5.892, -11.122], [1.799, 4.295, -10.954], [1.234, 7.236, -10.954], [-2.774, 8.974, -10.736], [-0.462, 7.515, -10.208], [4.617, 5.88, -10.078], [1.572, 5.74, -9.912], [-4.679, 4.787, -9.319], [-3.166, 5.866, -9.058], [-0.009, 2.916, -9.042], [0.007, 5.999, -8.985], [-3.115, 2.977, -9.015], [3.14, 5.921, -8.966], [-0.016, 0.093, -8.964], [3.1, 2.952, -8.852], [0.082, 8.82, -8.821], [-1.539, 2.966, -8.01], [1.476, 2.896, -7.944], [-1.487, 8.796, -7.752], [1.626, 8.571, -7.754], [-4.569, 4.554, -7.217], [-2.998, 5.813, -7.133], [1.515, 4.517, -7.064], [-0.029, 5.692, -7.089], [3.052, 5.714, -7.029], [-0.045, 0.056, -7.027], [-1.546, 4.529, -7.033], [4.544, 7.216, -6.903], [4.582, 4.573, -6.887], [-4.569, 7.166, -6.894], [-1.512, 7.17, -6.876], [1.545, 7.063, -6.817], [-3.058, 5.948, -5.093], [0.018, 0.16, -5.056], [-0.012, 5.952, -5.07], [3.053, 5.962, -5.044], [-3.038, 8.578, -4.931], [0.0, 2.77, -4.931], [0.0, 8.578, -4.931], [3.038, 8.578, -4.931], [-1.519, 7.369, -4.864], [1.519, 1.561, -4.864], [1.519, 7.369, -4.864], [-1.519, 1.561, -4.864], [-3.038, 4.38, -4.054], [0.0, 10.188, -4.054], [0.0, 4.38, -4.054], [3.038, 4.38, -4.054], [-1.519, 4.423, -3.02], [-4.557, 4.423, -3.02], [1.519, 4.423, -3.02], [4.557, 4.423, -3.02], [-1.519, 7.234, -2.931], [-4.557, 7.234, -2.931], [1.519, 7.234, -2.931], [4.557, 7.234, -2.931], [0.0, 7.276, -1.897], [-3.038, 7.276, -1.897], [3.038, 7.276, -1.897], [0.0, 1.469, -1.897], [-1.519, 4.288, -1.087], [1.519, 10.096, -1.087], [1.519, 4.288, -1.087], [-1.519, 10.096, -1.087], [0.0, 3.079, -1.02], [-3.038, 3.079, -1.02], [3.038, 3.079, -1.02], [0.0, 8.886, -1.02], [0.0, 5.69, -0.913], [-3.038, 5.69, -0.913], [3.038, 5.69, -0.913], [0.0, 11.498, -0.913], [-1.519, 4.504, 0.913], [-4.557, 4.504, 0.913], [1.519, 4.504, 0.913], [4.557, 4.504, 0.913], [-1.519, 7.116, 1.02], [-4.557, 7.116, 1.02], [1.519, 7.116, 1.02], [4.557, 7.116, 1.02], [0.0, 5.907, 1.087], [-3.038, 5.907, 1.087], [3.038, 5.907, 1.087], [0.0, 0.099, 1.087], [-1.519, 2.918, 1.897], [1.519, 8.726, 1.897], [1.519, 2.918, 1.897], [-1.519, 8.726, 1.897], [0.0, 2.961, 2.931], [-3.038, 2.961, 2.931], [3.038, 2.961, 2.931], [0.0, 8.769, 2.931], [0.0, 5.772, 3.02], [-3.038, 5.772, 3.02], [3.038, 5.772, 3.02], [0.0, 11.58, 3.02], [1.519, 5.814, 4.054], [-1.519, 5.814, 4.054], [4.557, 5.814, 4.054], [-4.557, 5.814, 4.054], [0.0, 2.826, 4.864], [3.038, 8.634, 4.864], [-3.038, 8.634, 4.864], [0.0, 8.634, 4.864], [1.519, 1.616, 4.931], [-1.519, 1.616, 4.931], [-1.519, 7.424, 4.931], [1.519, 7.424, 4.931], [1.521, 4.227, 5.024], [-1.517, 4.224, 5.025], [-1.515, 10.037, 5.026], [1.52, 10.032, 5.019], [0.0, 3.044, 6.874], [3.022, 3.046, 6.857], [0.018, 8.85, 6.863], [-3.02, 3.04, 6.869], [-3.029, 5.683, 6.924], [-0.0, 5.682, 6.935], [0.02, 11.503, 6.958], [-4.54, 4.47, 6.99], [4.563, 4.489, 6.982], [3.032, 5.687, 6.974], [1.508, 4.469, 7.016], [-1.513, 4.465, 7.029], [-3.05, 7.27, 7.859], [-0.001, 1.475, 7.919], [0.046, 7.265, 7.886], [3.058, 7.284, 7.927], [-1.519, 10.138, 8.859], [-4.501, 4.346, 8.89], [-1.516, 7.238, 8.879], [1.532, 1.485, 8.956], [1.464, 4.366, 8.943], [-1.517, 4.348, 8.959], [-1.501, 1.456, 8.978], [1.539, 7.253, 8.965], [0.034, 10.13, 9.825], [3.029, 4.519, 9.851], [-3.029, 4.32, 9.982], [-0.025, 4.33, 10.024], [-1.521, 7.22, 10.79], [-2.943, 8.767, 10.861], [0.036, 8.547, 10.824], [1.645, 1.74, 10.924], [-3.124, 5.933, 10.954], [3.089, 5.953, 10.998], [4.603, 7.23, 11.053], [1.592, 7.314, 11.056], [-0.19, 11.388, 11.144], [3.035, 8.627, 11.048], [0.002, 2.732, 10.946], [-0.071, 5.852, 11.08], [-1.281, 9.702, 12.474], [-1.558, 7.561, 12.666], [1.49, 1.489, 12.806], [1.554, 6.971, 12.992], [-4.02, 5.263, 13.033], [4.725, 7.238, 13.027], [-0.368, 6.082, 13.39], [-2.03, 4.71, 13.606], [0.5, 9.705, 13.593], [0.144, 2.267, 13.831], [3.591, 4.441, 14.113], [-2.799, 8.821, 15.33], [3.15, 6.559, 14.246], [-4.19, 5.242, 15.414], [-2.155, 4.424, 15.635], [2.812, 8.311, 15.691], [0.785, 3.4, 15.92], [0.715, 9.151, 15.584], [-1.188, 7.073, 16.219], [-4.715, 6.63, 16.921], [2.469, 4.929, 17.076], [5.007, 5.285, 17.984], [-0.18, 4.593, 18.294], [0.826, 7.146, 18.289], [-2.565, 1.813, 17.644], [-1.885, 8.36, 18.478], [1.106, 9.717, 19.249], [-2.757, 5.586, 18.972], [0.876, 3.413, 20.585], [2.819, 5.366, 20.145], [-6.359, 6.676, 20.382], [0.047, 6.936, 21.094], [-1.869, 3.929, 21.119], [-1.339, 9.463, 21.374], [2.625, 7.49, 22.269], [-3.29, 7.141, 21.392], [-4.972, 4.045, 22.579], [1.325, 4.468, 23.115], [4.595, 5.801, 23.522], [-5.359, 7.601, 23.344], [-1.281, 5.695, 23.629], [1.378, 7.252, 24.846], [-1.693, 3.079, 24.307], [-1.894, 8.393, 24.06], [-3.924, 5.828, 24.928]]}}], "notes_on_the_results": {"notes": ["in cells 1 and 2 one or more of the contact's atoms have at least four O neighbours, as in their oxide, which the mixed layer's thickness can miss; the barrier is that of this reacted interface", "in cell 2 the two interfaces together hold much more O than the semiconductor's formula gives, as the search could add and remove atoms; a real contact with less O to draw on could have another barrier", "in each cell part of the thin contact has sheared or left its crystal's sites, and the interface energy includes what that gained", "at electron barriers under 0.31 eV the Fermi level is inside r²SCAN's own conduction band, whose electrons may hold the barrier up", "in all of its cells the two crystals have mixed, so the interface isn't abrupt: the barrier there is that of the mixed layer found, and not of the contact's own crystal and face, and the interface energy includes the heat of that reaction, as far as this thin cell and short search let it go", "the search could add or remove atoms at the chemical potentials given, as if from a reservoir, and the interface energy includes what that gained; had the two crystals been their only source, with pure elements left over, the same cells would give −2.11 J/m², or less if those elements reacted in turn", "the valence edge is the highest level on the k-mesh, without spin–orbit coupling, so the gap and the hole barrier may be a little over this method's converged values", "the bulk lattices, and any relaxation that isn't's, with its printed forces, are from older builds, which hold a lanthanide's 4f shell in the core by other PAW files: pslibrary's, with an added f projector"]}, "run_times": ["structure search with the learned potential PET-MAD, 2 runs (217 to 230 atoms): 886 to 1,402 s each on 16 vCPUs (AMD EPYC).", "r²SCAN relaxation, 2 runs (217 to 230 atoms): 831 to 895 s each on 16 vCPUs (AMD EPYC).", "r²SCAN single point of a contact's cell (230 atoms): 408 s on 60 vCPUs (Intel Xeon).", "r²SCAN single point of the bulk semiconductor in the DFT code (10 atoms): 5 s on 16 vCPUs (AMD EPYC).", "r²SCAN single points of the bulk references in the DFT code, 4 runs (2 to 12 atoms): 4 to 17 s each on 8 vCPUs (AMD EPYC, Intel Xeon).", "r²SCAN single points of the bulk references in the DFT code, 2 runs (1 to 4 atoms): 4 to 7 s each on 16 vCPUs (AMD EPYC).", "r²SCAN single point of a contact's cell (217 atoms): 607 s on 32 vCPUs (Intel Xeon)."]}